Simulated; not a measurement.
{"formula": "Ca2TiReO6", "space_group": "P2_1/m", "property": "altermagnetism and spin splitting", "method": {"name": "r²SCAN+U (U = 1.4 eV on Ti)", "program": "dft", "known_error": "Its classing of a given order agreed with a second analysis for all 137 antiferromagnets in our tests, so it is as sure as the calculated order and structure."}, "notes": ["The values leave out spin–orbit coupling.", "The remaining notes are on the crystal's structure and ground state.", "With spin–orbit coupling a gap in r²SCAN+U is usually too narrow, so it needn't be nearer the real one than the gap without.", "The magnetic orders were compared without spin–orbit coupling, which is strong on Re, and can change which is lowest.", "r²SCAN+U can choose the wrong magnetic order, or give one to a crystal that really has none."], "caution": "The crystal's structure or ground state is in some doubt; see the notes after the results.", "structure": {"cell": {"a": 5.397, "b": 7.688, "c": 5.521, "beta": 89.99}, "sites": [["Ca", "2e", 0.0119, 0.25, 0.5499], ["Ca", "2e", 0.4916, 0.25, 0.0454], ["Ti", "2a", 0, 0, 0], ["Re", "2d", 0.5, 0, 0.5], ["O", "2e", 0.5814, 0.25, 0.4796], ["O", "2e", 0.9192, 0.25, 0.9769], ["O", "4f", 0.2011, 0.0429, 0.291], ["O", "4f", 0.2929, 0.0422, 0.7966]], "relaxed_in": "r²SCAN+U (U = 1.4 eV on Ti)", "starting_structure": "a calculated one from the Open Quantum Materials Database"}, "values": {"is_altermagnet": false, "largest_spin_moment_within_a_sphere_μB": 1.18, "best_other_order_less_best_altermagnet_meV_per_magnetic_atom": -37}, "ground_state": {"method": "r²SCAN+U", "program": "dft", "energy_above_hull_meV_per_atom": 17, "magnetic_order": "antiferromagnetic"}, "notes_on_the_results": {"notes": ["In the calculated order, spins are opposed in all of the Re–Re pairs at 3.84 Å and in all at 5.40 Å. The real crystal's pattern can be another.", "It isn't an altermagnet, since a translation takes one spin's atoms to the other's, which makes the two spins' bands the same at every k-point. Of the orders that were searched, the best altermagnet lies 37 meV per Re higher. That compares the best order of each sort on the structure and k-points of the search's rougher runs, and so leaves out what each gains by relaxing.", "The remaining notes are on the crystal's structure and ground state.", "The ground state's band edges weren't searched for again with spin–orbit coupling, so its gap with that may be too wide.", "The crystal has moments on Re, which has no U, and in our tests on such compounds the gap in r²SCAN+U was typically a third of HSE06's."]}}